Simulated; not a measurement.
{"material": "amorphous Al₂SiO₅", "defect": "interstitial H", "method": "These results are calculated by density functional theory, in the hybrid HSE06 unless a key names another functional. The film is modelled by 6 periodic cells, with no surface, which were chosen from 8 for a low energy, a wide gap and few dangling bonds. First the learned potential PET-MAD-S 1.6 quenched them from the melt at about 70 K/ps, with springs to keep hot anions from pairing. r²SCAN then aged each by keeping whichever of over 100 local disturbances lowered it, and r²SCAN+rVV10 relaxed it to zero stress. Plain r²SCAN then relaxed its atoms once more. Each site is a random hollow of a cell. The film only relaxes about the defect, and isn't melted or annealed with it, so an impurity that was there during growth may be bonded otherwise. The search can move the defect by a bond or more, and to another place at each charge. Our plane-wave PAW DFT code relaxed each charge at fixed volume and spin, first in r²SCAN (500 eV) from distorted starts and from the neighbouring charges' structures, and then in HSE06 (450 eV) from the best of those, at the k-point (¼, ¼, ¼), with Γ too for the band edges. Spin–orbit coupling and zero-point motion are left out. Charged cells have Kumagai and Oba's correction, and vertical levels that of Gake et al., both in our own code, with the film's dielectric constants from perturbation theory in r²SCAN, at Γ in one to three of its cells.", "known_error": "In our tests, mostly on vacancies, H and main-group guests in oxides and nitrides, a site's thermodynamic level in HSE06 moved by 0.05 eV in VASP at the same structures (root mean square), by 0.2 in a cell four times as large, and by 0.2 with 60% more starts, which moved a mean of six sites by 0.1. Most hardly moved, and a few by 1 eV or more. Those starts moved HSE06's vertical levels by 0.4 eV, and formation energies in both HSE06 and r²SCAN by 0.2, apart from two sites in Si₃N₄. Where we compared them, HSE06's gaps of such cells lay from about 1.5 eV under measured ones (SiO₂ and AlN) to about 1 over (Nb₂O₅), so whether a level near an edge is in a real film's gap isn't settled.", "check_against_measurements": "In HSE06, eleven vertical levels in amorphous oxides were 0.9 eV from measured absorption, photoemission and detrapping energies (root mean square), which misses our bar of 0.6, though an absorption also has the attraction that these leave out. The error in a change was 1.2 eV, against 2.1 for predicting none. HSE06's thermodynamic levels in two silicate glasses failed against redox potentials in melts: under 80% of pairs were in order, and changes were worse than predicting none. A melt compensates each charge and these cells don't, and the errors follow the defect's charge, by about 1 eV for each unit.", "warnings": ["Some of these results are doubtful; see the notes after them."], "definitions": "A level is the Fermi level at which two relaxed charges are equal in energy, whatever barrier lies between them. A vertical level keeps the atoms of its first charge, and has no attraction between electron and hole. Each method's edges are its own highest filled and lowest empty levels of the same cell with nothing added. They can be tail states, and they and the film's own traps can lie on the miscoordinated atoms that a fast quench leaves. U is the level at which a charge gains an electron less that at which it loses one. It is given only at sites where every carrier is on or beside the defect, so its mean needn't be the difference of the mean levels. A carrier counts as spread if under about half of it lies in a sphere of 15 atoms' volume. So small a cell can't hold a shallow, hydrogen-like state. A state with no unpaired electron is spin-restricted. Each method has its own state of each charge, which is the lowest that it found, except that one with a spread carrier has to be 0.7 eV lower to count, and one with a carrier trapped elsewhere 0.5 eV. Charges that weren't tried can be lower, as the film itself can trap further carriers. A bond is any contact within 0.45 Å of the covalent radii's sum that no third atom bridges at over 80°. Formation energies have the Fermi level at the method's own valence edge, and exchange atoms with H₂ molecules. They leave out what the glass itself gained, where undoing the defect shows a gain. An atom's spin or share is that in its Voronoi cell.", "charges_tried": ["+1", "0", "−1"], "site": "3 of 6", "place_angstrom": [0.85, 7.12, 11.71], "the_host_cells_atoms_by_number_of_bonds_in_r2scan": {"Al": {"4": 16, "5": 12}, "O": {"2": 29, "3": 41}, "Si": {"4": 13, "5": 1}}, "structure_before_relaxing_made_from_the_r2scan_host": {"lattice_angstrom": [[10.836, -0.052, -0.068], [-0.042, 11.033, 0.379], [-0.039, 0.373, 11.604]], "positions_angstrom": {"Al1": [4.49, 10.91, 2.69], "Al2": [7.6, 1.71, 7.31], "Al3": [3.92, 1.87, 10.89], "Al4": [9.33, 0.58, 4.63], "Al5": [1.07, 10.72, 7.01], "Al6": [8.08, 1.33, 10.91], "Al7": [3.64, 9.95, 5.71], "Al8": [3.08, 2.95, 3.03], "Al9": [7.51, 7.66, 7.08], "Al10": [2.18, 7.51, 7.16], "Al11": [1.83, 11.22, 3.83], "Al12": [6.96, 8.62, 1.97], "Al13": [2.19, 4.21, 10.55], "Al14": [5.76, 9.87, 7.3], "Al15": [10.49, 7.97, 8.12], "Al16": [3.35, 7.99, 3.95], "Al17": [9.15, 9.67, 6.65], "Al18": [6.52, 4.99, 7.15], "Al19": [3.69, 4.76, 7.68], "Al20": [0.63, 6.58, 3.05], "Al21": [6.01, 3.89, 3.07], "Al22": [1.27, 1.67, 9.15], "Al23": [0.73, 4.82, 7.98], "Al24": [4.48, 9.98, 11.96], "Al25": [3.67, 1.08, 7.48], "Al26": [9.79, 9.84, 0.86], "Al27": [8.98, 8.54, 3.68], "Al28": [6.01, 0.95, 4.86], "O29": [10.24, 7.44, 3.68], "O30": [5.06, 4.54, 6.18], "O31": [5.78, 8.12, 7.89], "O32": [2.93, 9.26, 12.14], "O33": [4.68, 3.32, 11.36], "O34": [6.28, 11.39, 8.22], "O35": [3.66, 9.77, 3.82], "O36": [6.63, 1.58, 10.04], "O37": [5.32, 7.27, 10.34], "O38": [10.09, 2.98, 1.81], "O39": [1.07, 9.0, 7.48], "O40": [0.77, 4.08, 6.37], "O41": [5.44, 10.29, 5.57], "O42": [0.46, 4.22, 11.29], "O43": [1.55, 10.29, 2.42], "O44": [3.02, 5.22, 11.67], "O45": [6.98, 7.52, 0.69], "O46": [7.69, 6.14, 8.09], "O47": [8.68, 1.22, 3.03], "O48": [7.25, 7.9, 3.64], "O49": [4.18, 0.28, 0.52], "O50": [7.74, 1.16, 5.55], "O51": [2.31, 2.41, 10.42], "O52": [10.23, 0.45, 0.96], "O53": [0.27, 0.42, 9.72], "O54": [9.72, 9.72, 8.47], "O55": [9.01, 9.88, 4.8], "O56": [10.26, 11.16, 6.45], "O57": [3.3, 7.43, 8.5], "O58": [2.97, 8.24, 5.68], "O59": [4.37, 3.88, 2.26], "O60": [5.69, 5.25, 0.71], "O61": [5.45, 10.11, 10.52], "O62": [1.9, 0.93, 7.68], "O63": [3.3, 1.22, 3.03], "O64": [0.28, 3.15, 8.94], "O65": [5.45, 9.47, 1.87], "O66": [0.24, 5.54, 1.71], "O67": [1.48, 5.52, 4.14], "O68": [8.82, 10.72, 10.93], "O69": [1.76, 3.27, 1.99], "O70": [2.75, 5.69, 6.45], "O71": [9.67, 4.9, 9.25], "O72": [4.7, 1.49, 6.03], "O73": [7.65, 5.92, 10.69], "O74": [6.75, 6.55, 5.87], "O75": [0.23, 9.13, 12.43], "O76": [4.26, 1.16, 9.24], "O77": [7.45, 0.59, 0.84], "O78": [3.0, 3.52, 4.79], "O79": [11.04, 1.0, 3.51], "O80": [6.07, 0.63, 3.05], "O81": [3.57, 3.02, 7.27], "O82": [3.94, 10.32, 7.51], "O83": [6.73, 5.32, 3.59], "O84": [9.31, 7.89, 6.76], "O85": [5.51, 2.81, 4.39], "O86": [8.62, 9.25, 2.06], "O87": [2.08, 10.88, 5.56], "O88": [7.45, 9.45, 6.97], "O89": [6.99, 2.94, 2.04], "O90": [8.87, 1.14, 8.38], "O91": [9.55, 7.43, 9.52], "O92": [2.03, 7.73, 2.71], "O93": [0.68, 6.58, 7.8], "O94": [9.08, 2.73, 10.78], "O95": [2.31, 4.74, 8.9], "O96": [7.19, 3.38, 7.35], "O97": [5.13, 5.57, 8.38], "O98": [4.78, 7.05, 3.93], "Si99": [5.76, 0.45, 9.37], "Si100": [4.46, 3.11, 5.73], "Si101": [4.83, 7.16, 8.81], "Si102": [6.31, 6.68, 4.28], "Si103": [10.15, 1.42, 2.19], "Si104": [8.62, 6.16, 9.44], "Si105": [10.14, 3.61, 10.1], "Si106": [9.62, 10.96, 9.47], "Si107": [6.41, 6.71, 11.4], "Si108": [1.71, 8.96, 1.54], "Si109": [1.9, 4.72, 5.42], "Si110": [0.46, 4.01, 1.42], "Si111": [4.44, 4.26, 0.63], "Si112": [7.24, 1.39, 2.17], "H113": [0.85, 7.12, 11.71]}}, "gap_in_hse06_ev": 5.9, "gap_in_r2scan_ev": 4.75, "levels": [{"charges": "+1/0", "above_valence_edge_in_hse06_ev": 5.36, "below_conduction_edge_in_hse06_ev": 0.54, "above_valence_edge_in_r2scan_ev": 4.31}, {"charges": "0/−1", "above_valence_edge_in_hse06_ev": 2.49, "below_conduction_edge_in_hse06_ev": 3.41, "above_valence_edge_in_r2scan_ev": 1.59}, {"charges": "+1/−1", "above_valence_edge_in_hse06_ev": 3.93, "below_conduction_edge_in_hse06_ev": 1.98, "above_valence_edge_in_r2scan_ev": 2.95}], "vertical_levels": [{"from_charge": "0", "to_charge": "+1", "above_valence_edge_in_hse06_ev": -1.06, "below_conduction_edge_in_hse06_ev": 6.96, "notes_on_hse06": ["Here it lies within the valence band."]}, {"from_charge": "0", "to_charge": "−1", "above_valence_edge_in_hse06_ev": 5.93, "below_conduction_edge_in_hse06_ev": -0.03, "notes_on_hse06": ["Here it lies within the conduction band."]}], "u_by_charge_in_hse06_ev": {"0": -2.87}, "states_in_hse06": [{"charge": "+1", "unpaired_electrons": 0, "carriers": "on or beside the defect", "lowest_of_the_charges_tried_at_fermi_levels": "below 3.93 eV", "formation_energy_in_hse06_ev": -3.08, "formation_energy_in_r2scan_ev": -2.11, "correction_included_in_hse06_ev": 0.28, "bonds_of_the_added_H": "O at 0.97 Å", "unpaired_electrons_tried_in_either_method": [0], "starts": {"HSE06": 1, "r²SCAN": 23}, "largest_force_ev_per_angstrom": 0.023, "relaxed_positions_of_atoms_that_moved_over_0.15_angstrom": {"Al13": [2.34, 4.15, 10.61], "Al26": [9.67, 9.99, 0.89], "O33": [4.26, 3.48, 11.21], "O43": [1.38, 10.21, 2.48], "O44": [2.89, 5.4, 11.75], "Si111": [4.3, 4.38, 0.64], "H113": [0.1, 8.4, 11.78]}}, {"charge": "0", "unpaired_electrons": 1, "carriers": "on or beside the defect", "formation_energy_in_hse06_ev": 2.28, "formation_energy_in_r2scan_ev": 2.19, "bonds_of_the_added_H": "none", "atoms_with_most_spin": [{"atom": "H113", "spin": 0.89}], "unpaired_electrons_tried_in_either_method": [1], "starts": {"HSE06": 1, "r²SCAN": 26}, "largest_force_ev_per_angstrom": 0.009, "relaxed_positions_of_atoms_that_moved_over_0.15_angstrom": {"H113": [1.15, 8.3, 10.07]}}, {"charge": "−1", "unpaired_electrons": 0, "lowest_of_the_charges_tried_at_fermi_levels": "above 3.93 eV", "formation_energy_in_hse06_ev": 4.78, "formation_energy_in_r2scan_ev": 3.78, "correction_included_in_hse06_ev": 0.19, "bonds_of_the_added_H": "Al at 1.55 Å", "unpaired_electrons_tried_in_either_method": [0], "starts": {"HSE06": 1, "r²SCAN": 18}, "largest_force_ev_per_angstrom": 0.025, "relaxed_positions_of_atoms_that_moved_over_0.15_angstrom": {"Al3": [3.69, 1.88, 10.95], "Al13": [1.88, 5.66, 10.59], "Al19": [3.57, 4.78, 7.86], "O33": [4.47, 3.35, 11.36], "O42": [0.51, 4.36, 11.31], "O44": [3.09, 5.55, 11.79], "O51": [2.07, 1.96, 10.58], "O53": [0.26, 0.2, 9.48], "O54": [9.54, 9.64, 8.41], "O95": [2.21, 4.85, 9.03], "Si105": [10.3, 3.61, 10.12], "H113": [1.07, 6.99, 10.52]}}], "notes_on_the_results": {"warnings": ["HSE06 often shares a hole between two O in silica, as at five of our six sites of Al there, where spin resonance finds it on one."]}}